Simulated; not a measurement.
{"formula": "Cu2ZnSiTeS3", "space_group": "Cm", "property": "point defect", "of": {"defect": "S vacancy", "site": ["S", "2a", 0.8618, 0, 0.7052]}, "method": {"name": "r²SCAN supercell at one k-point, searched from several starting structures in PBEsol, corrected for its size, and set against HSE06's band edges", "program": "VASP 6.6.1, with our DFT code for the band edges and the permittivity, and pydefect 0.10.1 for the correction", "known_error": "Seven anion vacancies' levels were 0.6 eV from measured ones on average; formation energies were 0.5 eV off for Schottky and Frenkel pairs, nearly all in halides, and a like calculation of neutral oxygen vacancies was 0.8 eV off."}, "notes": ["The remaining notes are on the crystal's structure and ground state.", "r²SCAN puts Cu's and Ag's filled d levels too high, so such a compound's gap is typically 0.6 to 1.1 eV too narrow, and can close."], "caution": "Some of these results are doubtful; see the notes after them.", "values": {"host_band_gap_eV": 1.85, "stable_charges": [0], "further_charges_may_be_stable": true, "transition_levels": [], "formation_energy_with_fermi_level_at_valence_band_top_eV": {"0": 1.53}, "formation_energy_with_fermi_level_in_mid_gap_eV": 1.53, "growth_for_these_energies": {"favours_the_defect": "most", "chemical_potentials_from_elements_at_0_K_eV": {"S": -1.05}, "in_equilibrium_with": ["the phases into which the crystal would decompose, in its place", "solid Cu₄Si from our own calculations", "solid SiS₂ from the Materials Project", "solid ZnTe from the Materials Project", "solid Cu₃SiTe₄ from Alexandria", "solid Cu₂ZnSiS₄ from the Materials Project"]}}, "structure": {"cell": {"a": 7.723, "b": 7.565, "c": 6.612, "beta": 124.77}, "sites": [["Cu", "4b", 0, 0.2187, 0], ["Zn", "2a", 0.4912, 0, 0.46], ["Si", "2a", 0.9632, 0, 0.4617], ["Te", "2a", 0.3554, 0, 0.7403], ["S", "2a", 0.8618, 0, 0.7052], ["S", "4b", 0.3581, 0.2681, 0.2246]], "relaxed_in": "r²SCAN", "starting_structure": "a calculated one from the Open Quantum Materials Database"}, "ground_state": {"method": "r²SCAN", "program": "our DFT code", "energy_above_hull_meV_per_atom": 50, "magnetic_order": "none"}, "notes_on_the_results": {"notes": ["Charges from +2 to 0 were calculated, in a supercell of 48 atoms whose images lie 10.1 Å apart. There, at one mean-value k-point, away from Γ, VASP relaxed seven defect structures with PBEsol, and then, with r²SCAN, the best at each charge that the defect held. A relaxation stops, often at its first step in the second functional, once it is predicted to gain under 4 meV more in the first or 8 meV in the second, and that gain is counted. One that runs out of steps may have up to 50 meV left. The size correction (after Kumagai and Oba) uses a static permittivity of 9.5 to 10.7 by axis. Of two sites it is on the one that is lowest at a charge of +2, by 0.54 eV in PBEsol. Its other charges were started only there, and on another site its levels may differ.", "Aligned by the mean electrostatic potential, HSE06's valence-band top lies 0.56 eV below r²SCAN's, and its conduction-band bottom 0.11 eV above r²SCAN's, whose gap is 1.18 eV with the supercell's settings. These values leave out spin–orbit coupling, which hardly changes the ground state's gap. Unless it is said below, a deep level stays put while those edges move, so its depth changes by that edge's shift.", "The defect seems to be neutral at every Fermi level, with no level in the gap.", "At a charge of 0, its nearest Si (at first 2.16 Å away) moves about 0.2 Å inwards, its 2 nearest Cu (at first 2.30 Å away) move about 0.7 Å outwards, and its nearest Zn (at first 2.35 Å away) moves about 0.45 Å inwards.", "These energies put the crystal 50 meV per atom above its competing phases of other formulas, so it is taken as level with them, which narrows the chemical potentials' range or fixes them.", "No run was made at a negative charge, since the search stops where PBEsol shows no level of the defect's own for more electrons, so such a state isn't ruled out.", "A separate search, for the crystal's doping limits, found this defect lower, with a formation energy at the valence-band top of 3.03 eV at a charge of −1 and 4.59 eV at −2, though perhaps on another site. So a stable charge or a level may be missing or wrong here.", "No growth is in equilibrium with so unstable a crystal. Its own atoms' chemical potentials are on average 0.05 eV higher than those that are used, and one element's may be many times that, which would shift the formation energies, but not the levels."]}, "run_times": {"this_property": ["Our DFT code, r²SCAN single point (8 atoms, 60 k-points): 8 s on 4 vCPUs (AMD EPYC).", "Our DFT code, HSE06 single point with band energies (8 atoms, 100 k-points, bands at 3 k-points): 75 s on 16 vCPUs (AMD EPYC).", "Our DFT code, r²SCAN single point with band energies (8 atoms, 128 k-points, bands at 4 k-points): 14 s on 4 vCPUs (AMD EPYC).", "Our DFT code, r²SCAN DFPT Γ-point phonons, permittivity and Born charges with their ground state (8 atoms, 128 k-points, further k-points of its own for the field's response): 55 s on 16 vCPUs (AMD EPYC).", "pydefect, finite-size charge corrections, 4 runs: 2 s each on 4 vCPUs, summing to 8 s.", "Its runs, timed or not, include those on the perfect crystal, and any on an element, but not those behind its hull of competing phases."]}}